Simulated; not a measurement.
{"formula": "CrSnTe3", "space_group": "P2_1/m", "property": "plasma frequency and Fermi velocity", "method": {"name": "r²SCAN+rVV10", "program": "The DFT code and BoltzTraP2 26.3.1", "known_error": "In our tests on 28 metals, its plasma frequencies missed the measured ones by 13% in the median and were mostly too high, most of all in the magnets Fe and FeSn, at 1.7 and 2.6 times the measured."}, "notes": ["BoltzTraP2 interpolated the bands from 513 irreducible k-points. The sums over the Fermi surface are at 300 K, without spin–orbit coupling. The plasma frequency is Drude's, unscreened. All electrons are taken to have one mean free path λ, which isn't calculated. Correlations that make electrons heavier are left out.", "These are the figures of the magnetic order that is given, and can change much with that order.", "The remaining notes are on the crystal's structure and ground state.", "r²SCAN+rVV10 can give a metal moments that are too large, or that the real one lacks, and can choose the wrong order."], "caution": "The crystal's structure or ground state is in some doubt; see the notes after the results.", "structure": {"cell": {"a": 7.201, "b": 4.07, "c": 9.908, "beta": 90.14}, "sites": [["Cr", "2e", 0.0761, 0.25, 0.3258], ["Sn", "2e", 0.4242, 0.25, 0.6982], ["Te", "2e", 0.067, 0.25, 0.8278], ["Te", "2e", 0.3777, 0.25, 0.1554], ["Te", "2e", 0.7842, 0.25, 0.5098]], "relaxed_in": "r²SCAN+rVV10", "starting_structure": "a calculated one from the Alexandria database"}, "values": {"plasma_frequency_eV": 2.18, "rms_fermi_velocity_1e5_m_per_s": 3.86, "resistivity_times_mean_free_path_1e-16_ohm_m2": 43.5, "lowest_plasma_frequency_eV": 1.67, "highest_plasma_frequency_eV": 2.46, "resistivity_times_mean_free_path_along_best_axis_1e-16_ohm_m2": 33.5, "resistivity_times_mean_free_path_along_worst_axis_1e-16_ohm_m2": 67.8, "spin_polarisation_of_current_percent": -20}, "ground_state": {"method": "r²SCAN+rVV10", "program": "dft", "energy_above_hull_meV_per_atom": 24, "magnetic_order": "ferromagnetic", "kind_of_order_is_decided_in_this_method": false}, "notes_on_the_results": {"notes": ["The plasma frequency is 2.46 eV along b, 2.32 at 22° from the normal to the bc plane and 1.67 at 14° from [10−1], with a root mean square of 2.18.", "The resistivity times λ is 33.5 × 10⁻¹⁶ Ω m² along b, 40.9 at 20° from [101] and 67.8 at 2° from [10−1], with a harmonic mean of 43.5.", "The mean plasma frequency is 1.38 eV for the majority spin and 1.68 eV for the minority spin, which add in squares. In these sums the two spins have 0.20 and 0.15 states per eV and atom, with root-mean-square velocities of 3.24 and 4.56 × 10⁵ m/s. With one relaxation time, the current's spin polarisation is 20%, in favour of the minority spin.", "The remaining notes are on the crystal's structure and ground state.", "The magnetic order is undecided, since the lowest states are too close to rank with confidence."]}, "run_times": {"this_property": ["r²SCAN+rVV10 single point with band energies, 5 runs (10 atoms, 288 k-points, spin-polarised): from 35 s (bands at 80 k-points) to 58 s (bands at 513 k-points) on 16 vCPUs (AMD EPYC), summing to 3.7 min.", "BoltzTraP2, band interpolation and Boltzmann transport, 3 runs (10 atoms): from 3 s (9 bands, 80 irreducible k-points) to 4 s (10 bands, 513 irreducible k-points) on 4 vCPUs (Intel Xeon), summing to 10 s.", "Together these used 60 vCPU-minutes."]}}